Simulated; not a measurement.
{"molecule": "AsF2", "what": "The cross section and rate for the ionisation of arsenic difluoride by electrons, with its polarisability, in the gas", "formula": "AsF2", "about": "Each species is calculated as one molecule in vacuum, in its lowest form found. Molecules are chosen to fill series, and some have never been made.", "series": ["The ions of MF2, in the gas", "The ions of AsFX, in the gas", "The ions of AsX2, in the gas", "The ions of AsH₂₋ₙFₙ, in the gas", "The ions of AsFₙ, in the gas", "The ions of AsF₂₋ₙClₙ, in the gas", "The ions of AsF₂₋ₙBrₙ, in the gas"], "method": {"structure": "The lowest form found of the neutral, a doublet, from starts that the learned potential OrbMol-v2 proposed. It was relaxed in ωB97X-D3(BJ), in PySCF.", "cross_section": "The binary-encounter-Bethe (BEB) model of Kim and Rudd (Phys. Rev. A 50, 3954), a formula with no fitted constant, on the binding and kinetic energies of Hartree–Fock orbitals from PySCF 2.15.1. Those are in def2-TZVP. The level with the largest share (95%) of the orbital that ωB97X-D3(BJ)'s ion lacks is moved to ωB97M-V's vertical ionisation energy, as is any that lies above that, and the others keep Hartree–Fock's energies, which are often too deep. The rates depend strongly on those levels, so they're rougher than the peak. It's the total over all the ions that a collision gives, but leaves out excitation followed by autoionisation. Orbitals of like energies are listed together. Atoms beyond Ne have that basis uncontracted, and SBKJC core potentials, after Huo and Kim (Chem. Phys. Lett. 319, 576). Ionisation from those cores is left out.", "on_G₀W₀'s_levels": "The same sum, on ωB97X-D3(BJ)'s orbitals in that basis, with their binding energies from PySCF's G₀W₀ (density-fitted, by analytic continuation), and with no level moved. Each estimates a band of the photoelectron spectrum, without spin–orbit coupling, though beyond about 20 eV a real band often breaks up into satellites. Levels that DFT puts deeper than 40 eV only keep DFT's energies, and are marked so. A level's make-up is Löwdin's, in the free atoms' orbitals. Each spin has levels of its own, which only roughly stand for the ion's multiplets.", "dipole_and_polarisability": "ωB97M-V without its VV10 term, in PySCF, with all electrons in x2c-TZVPPall and diffuse functions. The polarisability is the electronic part alone, from the dipole in small static fields."}, "checks_against_measurements": ["On 13 measured peak cross sections of main-group molecules (etchants, CO2 and halides of Si, Ga, Ge and Sn), BEB on Hartree–Fock's levels is off by a mean of 1.54 Å² (20.6%), and it misses the limits that were set beforehand (20% in values, 50% in their differences, and 85% of those with the right sign). Its mean signed error is -9.8%, and its largest is 3.71 Å². Its differences between related molecules are 38% off, and 10 of the 11 that are clearly not zero have the right sign. On those 13, BEB on G₀W₀'s levels is off by 22.7%, and misses the limits too. On 7 more (alcohols, oxides of nitrogen and C2H2), which are too few to judge, the two are off by 12.5% and 20.6%, or 16.1% and 19.5% with a rough value for SiMe4.", "The rates, and the cross sections away from the peak, aren't checked.", "On 240 measured photoelectron bands up to 20 eV, of 50 small closed-shell molecules with no metal (matched in order), G₀W₀ is off by a mean of 0.24 eV (1.6%) and at most 1.0 eV, which passes the limit of 3% that was set beforehand. On 58 measured first bands of closed shells, many with heavy atoms, G₀W₀ is off by a mean of 0.15 eV (1.3%) and at most 0.5 eV, which passes the limit of 3% that was set beforehand. Radicals' aren't checked.", "On 16 measured polarisabilities (of hydrides, halides, three metallocenes and OsO4), ωB97M-V is off by a mean of 0.31 Å³ (3.6%), which passes the limit of 6% that was set beforehand, as do its trends. It had no case like this one, so this counts as unchecked."], "vertical_ionisation_energy_eV": {"ωB97M-V": 9.18, "PBE0-D3(BJ)": 9.32, "r²SCAN-D4": 9.28, "B2GP-PLYP-D3(BJ)": 9.21, "CCSD(T)": 9.21}, "Hartree–Fock_orbitals_[binding_eV,kinetic_eV,electrons]": [[10.0, 26.2, 1, "moved to the ionisation energy"], [13.8, 40.8, 1], [14.9, 51.2, 1], [17.2, 85.9, 3], [17.9, 76.9, 1], [18.1, 85.4, 1], [18.5, 74.8, 2], [18.9, 75.2, 3], [22.5, 52.3, 1], [23.8, 44.5, 1], [42.8, 103.2, 3], [43.5, 99.2, 1], [715.5, 1013.4, 4]], "BEB_cross_section_Å²": {"10 eV": 0.0746, "12 eV": 0.261, "15 eV": 0.534, "20 eV": 1.21, "30 eV": 2.74, "50 eV": 4.25, "70 eV": 4.8, "100 eV": 4.95, "200 eV": 4.31, "500 eV": 2.74, "1000 eV": 1.72}, "its_peak": {"eV": 96, "Å²": 4.95}, "BEB_rate_coefficient_for_Maxwellian_electrons_m³_per_s": {"kT = 2 eV": {"value": 1.2e-16, "with_the_methods'_highest_and_lowest_ionisation_energies": [1.1e-16, 1.2e-16]}, "kT = 3 eV": {"value": 8.2e-16, "with_the_methods'_highest_and_lowest_ionisation_energies": [7.8e-16, 8.2e-16]}, "kT = 5 eV": {"value": 5.1e-15, "with_the_methods'_highest_and_lowest_ionisation_energies": [4.9e-15, 5.1e-15]}, "kT = 10 eV": {"value": 2.8e-14, "with_the_methods'_highest_and_lowest_ionisation_energies": [2.7e-14, 2.8e-14]}}, "on_G₀W₀'s_levels": {"G₀W₀_levels_[binding_eV,kinetic_eV,electrons,make-up]": [[9.3, 30.6, 1, "82% As 4p"], [13.4, 54.5, 1, "49% F 2p, 32% As 4s"], [14.0, 61.0, 1, "58% F 2p, 26% As 4s"], [15.0, 87.4, 3, "99% F 2p"], [15.6, 86.0, 1, "99% F 2p"], [15.8, 73.8, 1, "88% F 2p"], [16.4, 70.5, 3, "84% F 2p"], [17.2, 76.3, 2, "86% F 2p"], [20.7, 47.6, 1, "46% As 4s, 45% F 2p"], [21.7, 43.1, 1, "52% As 4s, 37% F 2p"], [36.6, 106.3, 2, "91% F 2s"], [37.3, 97.8, 2, "84% F 2s"], [673.8, 1012.9, 4, "100% F 1s", "DFT's"]], "BEB_cross_section_Å²": {"10 eV": 0.055, "12 eV": 0.221, "15 eV": 0.496, "20 eV": 1.47, "30 eV": 3.22, "50 eV": 4.9, "70 eV": 5.49, "100 eV": 5.63, "200 eV": 4.87, "500 eV": 3.08, "1000 eV": 1.93}, "its_peak": {"eV": 94, "Å²": 5.64}, "BEB_rate_coefficient_for_Maxwellian_electrons_m³_per_s": {"kT = 2 eV": 1.1e-16, "kT = 3 eV": 8.4e-16, "kT = 5 eV": 5.6e-15, "kT = 10 eV": 3.2e-14}, "agreement": "Its first level, at 9.31 eV, is 1% above ωB97M-V's vertical ionisation energy. Its peak is 14% above that on Hartree–Fock's levels, and its rate at kT = 3 eV is 2% above theirs."}, "in_ωB97M-V": {"dipole_moment_D": 2.36, "mean_polarisability_Å³": 4.48}, "atoms_in_ωB97X-D3(BJ)_Å": "As 0.000 0.000 0.000; F -0.455 -0.305 1.643; F 1.426 -0.982 0.006", "run_times": ["ωB97X-D3(BJ) relaxations of a neutral species, with its vibrations, and its single points in four functionals and with spin–orbit coupling, and its ions at that structure, its Hartree–Fock orbitals and its dipole in small fields, in PySCF (3 atoms): 120 s on 4 vCPUs (AMD EPYC).", "ωB97X-D3(BJ) single points of a neutral and its cation, with the neutral's Hartree–Fock orbitals and G0W0 levels, in PySCF (3 atoms): 29 s on 4 vCPUs (AMD EPYC)."]}